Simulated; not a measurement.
{"formula": "La2Au4Zn3Sn", "space_group": "P-4m2", "property": "electric field gradients and quadrupole couplings", "method": {"name": "r²SCAN", "program": "dft", "known_error": "These runs use's own PAW data, which differ from the ground state's."}, "notes": ["The gradients are for atoms at rest. Vzz is the tensor's principal value of largest size. A coupling is the size of eQVzz/h, for the isotope's tabulated quadrupole moment Q (Stone, IAEA, INDC(NDS)-0833, 2021). A site's number counts its element's sites in the structure's order.", "Spin–orbit coupling is left out, which can move the gradients at and beside Au and Sn. In our tests it moved some heavy elements' by next to nothing, and Bi's in Bi₂Se₃ by over half."], "caution": "Some of these results are doubtful; see the notes after them.", "values": {"sites": {"La": {"Vzz_1e21_V_per_m2": 5.41, "asymmetry": 0.34, "isotope": "139La", "quadrupole_coupling_size_MHz": 27.0, "highest_NQR_line_MHz": 5.71}, "Au1": {"Vzz_1e21_V_per_m2": 5.98, "asymmetry": 0.0, "Vzz_axis": "along c", "isotope": "197Au", "quadrupole_coupling_size_MHz": 79.1, "highest_NQR_line_MHz": 39.5}, "Au2": {"Vzz_1e21_V_per_m2": 6.93, "asymmetry": 0.0, "Vzz_axis": "along c", "isotope": "197Au", "quadrupole_coupling_size_MHz": 91.6, "highest_NQR_line_MHz": 45.8}, "Au3": {"Vzz_1e21_V_per_m2": 9.27, "asymmetry": 0.25, "Vzz_axis": "at right angles to c", "isotope": "197Au", "quadrupole_coupling_size_MHz": 123, "highest_NQR_line_MHz": 62.0}, "Zn1": {"Vzz_1e21_V_per_m2": -2.42, "asymmetry": 0.0, "isotope": "67Zn", "quadrupole_coupling_size_MHz": 7.13, "highest_NQR_line_MHz": 2.14}, "Zn2": {"Vzz_1e21_V_per_m2": -2.74, "asymmetry": 0.11, "isotope": "67Zn", "quadrupole_coupling_size_MHz": 8.08, "highest_NQR_line_MHz": 2.42}, "Sn": {"Vzz_1e21_V_per_m2": -7.25, "asymmetry": 0.0}}}, "structure": {"cell": {"a": 4.488, "c": 10.679}, "sites": [["La", "2g", 0, 0.5, 0.2419], ["Au", "1a", 0, 0, 0], ["Au", "1b", 0.5, 0.5, 0], ["Au", "2g", 0, 0.5, 0.6437], ["Zn", "1c", 0.5, 0.5, 0.5], ["Zn", "2g", 0, 0.5, 0.8784], ["Sn", "1d", 0, 0, 0.5]], "relaxed_in": "r²SCAN", "starting_structure": "a calculated one from the Alexandria database"}, "ground_state": {"method": "r²SCAN", "program": "dft", "energy_above_hull_meV_per_atom": 40, "magnetic_order": "none"}, "notes_on_the_results": {"notes": ["By Löwdin's projections in the DFT code, Au1's d orbitals hold 9.72 electrons, and dxy + dx²−y² − (dxz + dyz)/2 − dz² is +0.02, with z along the axis of Vzz; Au2's d orbitals hold 9.73 electrons, and dxy + dx²−y² − (dxz + dyz)/2 − dz² is +0.02, with z along the axis of Vzz; Au3's d orbitals hold 9.64 electrons, and dxy + dx²−y² − (dxz + dyz)/2 − dz² is −0.01, with z along the axis of Vzz. These counts move charge from anions to cations, so they compare only between sites with like neighbours, and to about 0.03 electron. A positive imbalance makes Vzz more positive, but uneven p orbitals, which aren't counted, often outweigh it.", "The gradient at Au1, Au2 and Au3 is less sure than the known error says. Those of linear gold(I) were 11 to 38% too small, and those of square-planar gold(III) up to 1.9 mm/s off, most of all where the measured one is near zero.", "At La, Zn1, Zn2 and Sn, a coarser mesh of k-points may change the gradient by up to a quarter, or by 0.04 × 10²¹ V/m² where it is small."]}, "run_times": {"this_property": ["r²SCAN single point with electric field gradients (10 atoms, 1,960 k-points): 6.0 min on 4 vCPUs (Intel Xeon).", "r²SCAN single point with electric field gradients on a coarser k-mesh as a check (10 atoms, 864 k-points): 84 s on 4 vCPUs (Intel Xeon).", "r²SCAN single point (10 atoms, 384 k-points): 43 s on 4 vCPUs (AMD EPYC).", "Together these used 33 vCPU-minutes."]}}